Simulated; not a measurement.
{"formula": "La5In", "space_group": "P-62m", "property": "orbital make-up of the electronic states", "method": {"name": "r²SCAN, with Löwdin's projections of the states", "program": "our DFT code", "known_error": "In our tests on 61 crystals, our DFT code and VASP agreed within 0.05 eV on a centre and 1 point on a share nine times in ten, but another choice of orbitals often changes a share by 10 to 60% of itself, and typically moves a centre by 0.1 eV, or by 0.3 for an early metal's d and 0.7 for a metal's p."}, "notes": ["Our DFT code projects the states on free atoms' orbitals, made orthogonal by Löwdin's method, and our own script averages over energy, so counts and shares are approximate.", "A shell's centre is the mean energy of the middle 80% of its filled states, over all its element's atoms, and its marks are the means around their 10% and 90% points. Its count includes its share of the bonds, so a formally empty shell has one too.", "Energies are from the Fermi level, and states are counted down to −12 eV, or −17 for La 5d, In 5s and In 5p. A shell may have gaps between its marks, so its centre is a mean and needn't be a level. Weight in a distant band can pull a mark far out, and the centre too.", "Densities of states are of both spins, and are converged to about 5%, except beside narrow peaks and in dips. Those at the Fermi level are averaged over about 0.1 eV, so beside a steep edge they take in its tail.", "The rest of the states lies in shells that aren't named, such as most elements' outer s, or in no orbital, as between the atoms. Most metals' empty p shells aren't projected on, so their neighbours' counts and shares take in part of that weight.", "The d shell of La is wide enough to take in part of the neighbours' states, so its weight in the filled states and at the Fermi level can be too high.", "The f shell of La is empty in the free atom, so its count is mixed in from other states, and its weight in the filled states and at the Fermi level depends much on the projection.", "These states are calculated without spin–orbit coupling, which would split In 5p."], "caution": "The crystal's structure or ground state is in some doubt; see the notes after the results.", "structure": {"cell": {"a": 6.33, "c": 5.872}, "sites": [["La", "2c", "1/3", "2/3", 0], ["La", "3g", 0.3029, 0, 0.5], ["In", "1a", 0, 0, 0]], "relaxed_in": "r²SCAN", "starting_structure": "a calculated one from the Alexandria database"}, "values": {"filled_shells": {"La 5d": {"electrons_per_atom": 2.3, "centre_eV": -1.02, "lower_mark_eV": -2.6, "upper_mark_eV": -0.2}, "La 4f": {"electrons_per_atom": 0.1, "centre_eV": -0.66, "lower_mark_eV": -1.6, "upper_mark_eV": -0.1}, "In 5s": {"electrons_per_atom": 1.2, "centre_eV": -5.34, "lower_mark_eV": -5.6, "upper_mark_eV": -4.7}, "In 5p": {"electrons_per_atom": 2.0, "centre_eV": -1.48, "lower_mark_eV": -2.2, "upper_mark_eV": -0.4}}, "states_at_the_fermi_level_per_eV_per_atom": 1.5, "mean_states_per_eV_per_atom_in_ranges_from_the_fermi_level": {"−1.5 to 0 eV": 1.21, "−0.3 to 0 eV": 1.4, "0 to 0.3 eV": 1.27, "0 to 1.5 eV": 1.63}, "shares_at_the_fermi_level_percent": {"La 5d": 73, "La 4f": 8, "In 5p": 5, "the rest": 13}, "states_at_the_fermi_level_per_eV_per_atom_of_its_element": {"La 5d": 1.31, "La 4f": 0.15, "In 5s": 0.044, "In 5p": 0.46}}, "ground_state": {"method": "r²SCAN", "program": "our DFT code", "energy_above_hull_meV_per_atom": 54, "magnetic_order": "none"}, "notes_on_the_results": {"notes": ["Within 1.5 eV of the Fermi level the density of states, per eV and atom and averaged over about 0.1 eV, is highest (2.38) at the upper end of that range. Within 1.5 eV of the Fermi level it is lowest (0.60) at −1.15 eV.", "The remaining notes are on the crystal's structure and ground state.", "Another structure of this formula, one from Alexandria in space group Cmmm, lies 14 meV per atom below the crystal."]}, "run_times": {"this_property": ["Our DFT code, r²SCAN single point with density of states (6 atoms, 294 k-points, 1,584-point k-mesh for the density of states): 1.8 min on 4 vCPUs (Intel Xeon)."]}}